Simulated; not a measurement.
{"formula": "LuOCl", "space_group": "R-3m", "property": "orbital make-up of the electronic states", "method": {"name": "r²SCAN+rVV10, with Löwdin's projections of the states", "program": "our DFT code", "known_error": "In our tests on 61 crystals, our DFT code and VASP agreed within 0.05 eV on a centre and 1 point on a share nine times in ten, but another choice of orbitals often changes a share by 10 to 60% of itself, and typically moves a centre by 0.1 eV, or by 0.3 for an early metal's d and 0.7 for a metal's p."}, "notes": ["Our DFT code projects the states on free atoms' orbitals, made orthogonal by Löwdin's method, and our own script averages over energy, so counts and shares are approximate.", "A shell's centre is the mean energy of the middle 80% of its filled states, over all its element's atoms, and its marks are the means around their 10% and 90% points. Its count includes its share of the bonds, so a formally empty shell has one too.", "What a shell has below the lowest energy that is counted, as in the 2s bands of N, O and F, is left out, so its count can be short.", "Energies are from the valence-band top, and states are counted down to −12 eV. A shell may have gaps between its marks, so its centre is a mean and needn't be a level. Weight in a distant band can pull a mark far out, and the centre too.", "The shares of the highest filled and the lowest empty state are means over any states that are degenerate with them. Those within 0.3 eV can differ, since a flatter band nearby can outweigh that state.", "The rest of the states lies in shells that aren't named, such as most elements' outer s, or in no orbital, as between the atoms. Most metals' empty p shells aren't projected on, so their neighbours' counts and shares take in part of that weight.", "The d shell of Lu is wide enough to take in part of the neighbours' states, so its weight in the filled states can be too high.", "r²SCAN puts Lu's filled 4f levels too high, so their centre is too shallow, and their share of the highest filled states can be too high.", "These states are calculated without spin–orbit coupling, which would split Lu 4f.", "The remaining notes are on the crystal's structure and ground state.", "The gap in r²SCAN+rVV10 is typically 20 to 30% too narrow, by our tests."], "structure": {"cell": {"a": 3.685, "c": 27.664}, "sites": [["Lu", "6c", 0, 0, 0.1161], ["O", "6c", 0, 0, 0.1968], ["Cl", "6c", 0, 0, 0.3875]], "relaxed_in": "r²SCAN+rVV10", "starting_structure": "a calculated one, made by putting other elements into a structure from the Materials Project or the Crystallography Open Database and relaxing it with the learned potential PET-OMat"}, "values": {"filled_shells": {"Lu 5d": {"electrons_per_atom": 1.3, "centre_eV": -2.53, "lower_mark_eV": -3.7, "upper_mark_eV": -0.9}, "Lu 4f": {"electrons_per_atom": 14.0, "centre_eV": -1.88, "lower_mark_eV": -2.3, "upper_mark_eV": -1.4}, "O 2p": {"electrons_per_atom": 4.9, "centre_eV": -2.1, "lower_mark_eV": -3.5, "upper_mark_eV": -0.5}, "Cl 3p": {"electrons_per_atom": 5.4, "centre_eV": -1.68, "lower_mark_eV": -3.0, "upper_mark_eV": -0.5}}, "shares_within_0.3_eV_of_the_valence_band_top_percent": {"O 2p": 51, "Cl 3p": 36, "Lu 4f": 9, "Lu 5d": 2, "the rest": 1}, "shares_within_0.3_eV_of_the_conduction_band_bottom_percent": {"Lu 5d": 81, "O 2p": 12, "Cl 3p": 4, "the rest": 3}, "shares_of_the_highest_filled_state_percent": {"O 2p": 53, "Cl 3p": 36, "Lu 4f": 8, "Lu 5d": 1, "the rest": 2}, "shares_of_the_lowest_empty_state_percent": {"Lu 5d": 82, "O 2p": 11, "Cl 3p": 4, "the rest": 2}}, "ground_state": {"method": "r²SCAN+rVV10", "program": "our DFT code", "energy_above_hull_meV_per_atom": 0, "magnetic_order": "none"}, "run_times": {"this_property": ["Our DFT code, r²SCAN+rVV10 single point with density of states (6 atoms, 8×8×8 k-mesh, 18×18×18 k-mesh for the density of states): 72 s on 16 vCPUs (Intel Xeon)."]}}